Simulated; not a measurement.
{"material": "Ba₀.₅Pb₀.₅Ti₀.₇₅Ge₀.₂₅O₃/AgSbO₃ on AgSbO₃(001)", "family": "junctions of perovskite oxides", "design": {"substrate": "AgSbO3", "face": "001", "first": "Ba0.5Pb0.5Ti0.75Ge0.25O3", "second": "AgSbO3"}, "junction": "Ba₀.₅Pb₀.₅Ti₀.₇₅Ge₀.₂₅O₃/AgSbO₃ on AgSbO₃(001)", "structure": "perovskite", "substrate": "AgSbO₃", "face": "(001)", "method": {"program": "dft", "version": "0.2.0 for most permittivities and relaxations of superlattices", "settings": "PAW at 520 eV. Each layer is relaxed in r²SCAN as a strained bulk crystal. Its band edges are those of a dielectric-dependent hybrid, which is PBE0 with its share of exact exchange set once to the inverse of the layer's electronic permittivity in r²SCAN. r²SCAN adds the shifts from a finer k-mesh and from spin–orbit coupling. The potentials at the atoms of an r²SCAN superlattice line up the two layers, whose middles are held while the interfaces relax, and the barriers are the mean of its two interfaces'."}, "check_against_measurements": {"summary": "The barrier for holes was compared with five measured junctions (Schafranek et al., 2011; Treske et al., 2015; Baniecki et al., 2017; Kim et al., 2019; Hoffmann et al., 2026), which are too few for a verdict. Two of the five are photoemission values that their authors think 0.3 and 0.4 eV too small, and two more junctions were left out since laboratories disagree. Its mean error was 0.58 eV in a value, more than the measured values' mean size of 0.34 eV, and 0.43 eV in a change between two junctions, which beats predicting no change (0.73 eV) only through one of the five. Two barriers calculated as 1.1 eV were measured as 0.16 and 0.30 eV, and one calculated as −0.54 eV as 0.15 eV. HSE06, which hadn't been chosen beforehand, did better on the same five, with 0.37 eV in a value and 0.16 eV in a change. The barrier for electrons did worse than predicting no change, with a mean error of 1.2 eV on six junctions, whose values were derived from valence offsets and gaps, or from tunnelling fits that their authors call underestimates (Kim et al., 2017 and 2019; Cho et al., 2021). Alloys and the gaps are unchecked.", "properties": {"barrier for holes": {"bar": "missed, with too few cases, an error in a change of 0.43 eV, against a bar of 0.35 and 0.73 for predicting no change, and an error in a value of 0.58 eV, against a bar of 0.17", "least_change_taken_as_resolved": "0.75 eV"}}, "failed": {"barrier for electrons": "an error in a change of 0.83 eV, against a bar of 0.13 and 0.27 for predicting no change"}}, "warnings": "An alloy is one small ordered cell, the interfaces are undoped, and the atoms don't vibrate. Whether a layer could be grown, or would relax its strain, separate or take another structure, is untested. Each bulk layer keeps a centre of inversion, so a ferroelectric is calculated unpolarised. The superlattice's free planes can polarise. In five junctions with a titanate, barring their moves in the plane changed the r²SCAN line-up by up to 0.05 eV. Relaxed in the DFT code's r²SCAN, eleven alloys' lattice constants lay from 0.1% below to 0.8% above the interpolated ones, so an alloy's strains can be out by that much. Two B cations in equal amounts are in rock-salt order, whose gap may be far from a random alloy's. The layers share an AO plane at one interface and a BO₂ plane at the other, and the barriers are the mean of the two. Those planes leave no charge even where the cations' valences differ, so any electron gas is left out.", "definitions": "The barrier for electrons is the second layer's conduction edge less the first's, and that for holes is the first's valence edge less the second's. Of the four methods, the last is the result, and the only one that the check against measurements speaks of. The substrate only sets the lattice in the plane. Strain is positive under tension, against a lattice that in an alloy is interpolated linearly between calculated ones.", "barriers_from_the_first_layer_into_the_second_eV": {"r²SCAN": {"electrons": -1.677, "holes": 0.081}, "HSE06": {"electrons": -2.104, "holes": 0.575}, "dielectric-dependent hybrid": {"electrons": -1.992, "holes": 0.438}, "that hybrid with spin–orbit coupling": {"electrons": -1.972, "holes": 0.384}}, "calculated_alignment": "staggered (type II)", "layers": [{"material": "Ba₀.₅Pb₀.₅Ti₀.₇₅Ge₀.₂₅O₃", "is_an_ordered_model_of_an_alloy": true, "strains_along_the_cell_vectors_in_the_plane_percent": [-0.99, -0.99], "principal_strains_in_the_plane_percent": [-0.99, -0.99], "strain_along_the_growth_percent": 0.79, "mean_bonds_A": {"Ti–O": 1.976, "Ge–O": 1.928}, "mean_B_O_B_angles_degrees": {"in the plane": 179.3, "across the plane": 180.0}, "electronic_permittivity_r2scan": 6.27, "share_of_exact_exchange": 0.16, "orbitals_of_the_edges_r2scan": {"valence": {"O 2p": 0.724, "Pb 6s": 0.274}, "conduction": {"Ti 3d": 0.999}}, "gap_eV": {"r²SCAN": 1.786, "HSE06": 2.579, "dielectric-dependent hybrid": 2.612, "that hybrid with spin–orbit coupling": 2.589}, "structure_before_relaxing_A": {"symbols": ["O", "O", "O", "O", "O", "O", "O", "O", "O", "O", "O", "O", "Ti", "Ti", "Ti", "Ge", "Ba", "Pb", "Ba", "Pb"], "cell": [[5.521, 0.0, 0.0], [0.0, 5.521, 0.0], [0.0, 0.0, 7.933043]], "positions": [[1.242225, 1.518275, -0.198317], [4.002725, 1.242225, 0.198317], [1.518275, 4.278775, -0.198317], [4.278775, 4.002725, 0.198317], [0.276062, 0.0, 1.983261], [2.484438, 2.7605, 1.983261], [1.242225, 1.518275, 4.164839], [4.002725, 1.242225, 3.768204], [1.518275, 4.278775, 4.164839], [4.278775, 4.002725, 3.768204], [-0.276062, 0.0, 5.949782], [3.036562, 2.7605, 5.949782], [0.0, 0.0, 0.0], [2.7605, 2.7605, 0.0], [0.0, 0.0, 3.966521], [2.7605, 2.7605, 3.966521], [2.7605, 0.0, 1.983261], [0.0, 2.7605, 1.983261], [2.7605, 0.0, 5.949782], [0.0, 2.7605, 5.949782]]}, "structure_after_relaxing_A": {"symbols": ["O", "O", "O", "O", "O", "O", "O", "O", "O", "O", "O", "O", "Ti", "Ti", "Ti", "Ge", "Ba", "Pb", "Ba", "Pb"], "cell": [[5.521, 0.0, 0.0], [0.0, 5.521, 0.0], [4.8e-05, 1.3e-05, 7.94796]], "positions": [[1.377504, 1.385905, 7.947906], [4.143488, 1.385814, 5.6e-05], [1.37756, 4.135198, 7.947905], [4.143543, 4.135108, 5.4e-05], [9.5e-05, -9e-06, 1.999341], [2.760294, 2.760507, 2.029756], [1.389529, 1.416092, 3.974054], [4.131521, 1.416094, 3.973909], [1.389527, 4.104919, 3.974052], [4.131519, 4.104921, 3.973907], [5.520953, 2.2e-05, 5.948619], [2.760754, 2.760505, 5.918204], [0.0, -0.0, 0.0], [2.7605, 2.7605, 0.0], [2.4e-05, 6e-06, 3.97398], [2.760524, 2.760506, 3.97398], [2.760544, 6e-06, 1.993749], [0.0002, 2.760522, 2.017865], [2.760503, 7e-06, 5.954211], [-0.000153, 2.760491, 5.930095]]}}, {"material": "AgSbO₃", "is_an_ordered_model_of_an_alloy": false, "strains_along_the_cell_vectors_in_the_plane_percent": [0.0, 0.0], "principal_strains_in_the_plane_percent": [-0.0, -0.0], "strain_along_the_growth_percent": 0.02, "mean_bonds_A": {"Sb–O": 1.999}, "mean_B_O_B_angles_degrees": {"in the plane": 155.1, "across the plane": 155.3}, "electronic_permittivity_r2scan": 6.02, "share_of_exact_exchange": 0.166, "orbitals_of_the_edges_r2scan": {"valence": {"O 2s": 0.007, "O 2p": 0.34, "Sb 5p": 0.006, "Ag 4d": 0.645}, "conduction": {"O 2s": 0.175, "O 2p": 0.364, "Sb 5s": 0.211, "Ag 5s": 0.16, "Ag 4d": 0.089}}, "gap_eV": {"r²SCAN": 0.19, "HSE06": 1.049, "dielectric-dependent hybrid": 1.058, "that hybrid with spin–orbit coupling": 1.001}, "structure_before_relaxing_A": {"symbols": ["O", "O", "O", "O", "O", "O", "O", "O", "O", "O", "O", "O", "Sb", "Sb", "Sb", "Sb", "Ag", "Ag", "Ag", "Ag"], "cell": [[5.521, 0.0, 0.0], [0.0, 5.521, 0.0], [0.0, 0.0, 7.808]], "positions": [[1.242225, 1.518275, -0.195197], [4.002725, 1.242225, 0.195197], [1.518275, 4.278775, -0.195197], [4.278775, 4.002725, 0.195197], [0.276054, 0.0, 1.952], [2.484446, 2.7605, 1.952], [1.518275, 1.242225, 4.099197], [4.278775, 1.518275, 3.708803], [1.242225, 4.002725, 4.099197], [4.002725, 4.278775, 3.708803], [-0.276054, 0.0, 5.856], [3.036554, 2.7605, 5.856], [0.0, 0.0, 0.0], [2.7605, 2.7605, 0.0], [0.0, 0.0, 3.904], [2.7605, 2.7605, 3.904], [2.7605, 0.0, 1.952], [0.0, 2.7605, 1.952], [2.7605, 0.0, 5.856], [0.0, 2.7605, 5.856]]}, "structure_after_relaxing_A": {"symbols": ["O", "O", "O", "O", "O", "O", "O", "O", "O", "O", "O", "O", "Sb", "Sb", "Sb", "Sb", "Ag", "Ag", "Ag", "Ag"], "cell": [[5.521, 0.0, 0.0], [0.0, 5.521, 0.0], [0.0, 0.035049, 7.809825]], "positions": [[1.162077, 1.632699, 7.508293], [3.922577, 1.162849, 0.301533], [1.598423, 4.393199, 7.508293], [4.358923, 3.923349, 0.301533], [0.427172, 0.008762, 1.952456], [2.333328, 2.769262, 1.952456], [1.598423, 1.180374, 4.206445], [4.358923, 1.615175, 3.60338], [1.162077, 3.940874, 4.206445], [3.922577, 4.375675, 3.60338], [5.093828, 0.026286, 5.857369], [3.187672, 2.786786, 5.857369], [0.0, -0.0, -0.0], [2.7605, 2.7605, -0.0], [0.0, 0.017524, 3.904913], [2.7605, 2.778024, 3.904913], [2.757828, 0.008762, 1.952456], [0.002672, 2.769262, 1.952456], [2.763172, 0.026286, 5.857369], [-0.002672, 2.786786, 5.857369]]}}], "superlattice": {"thicknesses_A": {"AgSbO₃": 21.5, "Ba₀.₅Pb₀.₅Ti₀.₇₅Ge₀.₂₅O₃": 25.8}, "atoms_held": [1, 3, 6, 8, 11, 14, 17, 20, 23, 26, 29, 31, 34, 36, 39, 42, 45, 48, 51, 53, 56, 59, 63, 66, 70, 73, 76, 79, 82, 85, 89, 92, 95, 98, 102, 105, 108, 111, 115, 118], "structure_before_relaxing_A": {"symbols": ["O", "O", "O", "O", "O", "O", "O", "O", "O", "O", "O", "O", "O", "O", "O", "O", "O", "O", "O", "O", "O", "O", "O", "O", "O", "O", "O", "O", "O", "O", "O", "O", "O", "Sb", "Sb", "Sb", "Sb", "Sb", "Sb", "Sb", "Sb", "Sb", "Sb", "Sb", "Ag", "Ag", "Ag", "Ag", "Ag", "Ag", "Ag", "Ag", "Ag", "Ag", "Ag", "O", "O", "O", "O", "O", "O", "O", "O", "O", "O", "O", "O", "O", "O", "O", "O", "O", "O", "O", "O", "O", "O", "O", "O", "O", "O", "O", "O", "O", "O", "O", "O", "O", "O", "O", "O", "O", "O", "O", "Ti", "Ti", "Ti", "Ti", "Ti", "Ti", "Ti", "Ti", "Ti", "Ti", "Ge", "Ge", "Ge", "Ba", "Ba", "Ba", "Pb", "Pb", "Pb", "Ba", "Ba", "Ba", "Ba", "Pb", "Pb", "Pb"], "cell": [[5.521, 0.0, 0.0], [0.0, 5.521, 0.0], [0.000156, 0.096427, 47.307889]], "positions": [[1.162233, 1.694077, 47.006357], [1.162077, 1.632699, 7.508293], [1.162077, 1.667748, 15.318118], [3.922577, 1.197898, 8.111358], [3.922577, 1.232947, 15.921183], [1.598579, 4.454577, 47.006357], [1.598423, 4.393199, 7.508293], [1.598423, 4.428248, 15.318118], [4.358923, 3.958398, 8.111358], [4.358923, 3.993447, 15.921183], [0.427172, 0.008762, 1.952456], [0.427172, 0.043811, 9.762281], [0.427172, 0.07886, 17.572106], [2.333328, 2.769262, 1.952456], [2.333328, 2.804311, 9.762281], [2.333328, 2.83936, 17.572106], [1.598423, 1.180374, 4.206445], [1.598423, 1.215423, 12.01627], [1.598423, 1.250472, 19.826095], [4.358923, 1.615175, 3.60338], [4.358923, 1.650224, 11.413205], [4.358923, 1.685273, 19.22303], [1.162077, 3.940874, 4.206445], [1.162077, 3.975923, 12.01627], [1.162077, 4.010972, 19.826095], [3.922577, 4.375675, 3.60338], [3.922577, 4.410724, 11.413205], [3.922577, 4.445773, 19.22303], [5.093828, 0.026286, 5.857369], [5.093828, 0.061335, 13.667194], [3.187672, 2.786786, 5.857369], [3.187672, 2.821835, 13.667194], [3.187672, 2.856884, 21.477019], [0.0, 0.0, -0.0], [5.521, 0.035049, 7.809825], [5.521, 0.070098, 15.61965], [2.7605, 2.795549, 7.809825], [2.7605, 2.830598, 15.61965], [5.521, 0.017524, 3.904913], [5.521, 0.052573, 11.714738], [5.521, 0.087622, 19.524563], [2.7605, 2.778024, 3.904913], [2.7605, 2.813073, 11.714738], [2.7605, 2.848122, 19.524563], [2.757828, 0.008762, 1.952456], [2.757828, 0.043811, 9.762281], [2.757828, 0.07886, 17.572106], [0.002672, 2.769262, 1.952456], [0.002672, 2.804311, 9.762281], [0.002672, 2.83936, 17.572106], [2.763172, 0.026286, 5.857369], [2.763172, 0.061335, 13.667194], [5.518328, 2.786786, 5.857369], [5.518328, 2.821835, 13.667194], [5.518328, 2.856884, 21.477019], [1.377468, 1.48228, 23.463955], [1.377516, 1.482293, 31.411915], [1.377564, 1.482306, 39.359875], [4.1435, 1.482202, 23.464065], [4.143548, 1.482215, 31.412025], [4.143596, 1.482228, 39.359985], [4.143488, 1.385814, 5.6e-05], [1.377524, 4.231573, 23.463954], [1.377572, 4.231586, 31.411914], [1.37762, 4.231599, 39.359874], [4.143555, 4.231496, 23.464063], [4.143603, 4.231509, 31.412023], [4.143651, 4.231522, 39.359983], [4.143543, 4.135108, 5.4e-05], [0.000107, 0.096379, 25.46335], [0.000155, 0.096392, 33.41131], [0.000203, 0.096405, 41.35927], [2.760306, 2.856895, 25.493765], [2.760354, 2.856908, 33.441725], [2.760402, 2.856921, 41.389685], [1.389541, 1.51248, 27.438063], [1.389589, 1.512493, 35.386023], [1.389637, 1.512506, 43.333983], [4.131533, 1.512482, 27.437918], [4.131581, 1.512495, 35.385878], [4.131629, 1.512508, 43.333838], [1.389539, 4.201307, 27.438061], [1.389587, 4.20132, 35.386021], [1.389635, 4.201333, 43.333981], [4.131531, 4.201309, 27.437916], [4.131579, 4.201322, 35.385876], [4.131627, 4.201335, 43.333836], [5.520917, 0.096397, 21.464668], [5.520965, 0.09641, 29.412628], [5.521013, 0.096423, 37.360588], [5.521061, 0.096436, 45.308548], [2.760766, 2.856893, 29.382213], [2.760814, 2.856906, 37.330173], [2.760862, 2.856919, 45.278133], [5.521012, 0.096388, 23.464009], [5.52106, 0.096401, 31.411969], [5.521108, 0.096414, 39.359929], [2.760512, 2.856888, 23.464009], [2.76056, 2.856901, 31.411969], [2.760608, 2.856914, 39.359929], [2.7605, 2.7605, -0.0], [5.521036, 0.096394, 27.437989], [5.521084, 0.096407, 35.385949], [5.521132, 0.09642, 43.333909], [2.760536, 2.856894, 27.437989], [2.760584, 2.856907, 35.385949], [2.760632, 2.85692, 43.333909], [2.760556, 0.096394, 25.457758], [2.760604, 0.096407, 33.405718], [2.760652, 0.09642, 41.353678], [0.000212, 2.85691, 25.481874], [0.00026, 2.856923, 33.429834], [0.000308, 2.856936, 41.377794], [2.760467, 0.096382, 21.47026], [2.760515, 0.096395, 29.41822], [2.760563, 0.096408, 37.36618], [2.760611, 0.096421, 45.31414], [5.520859, 2.856879, 29.394104], [5.520907, 2.856892, 37.342064], [5.520955, 2.856905, 45.290024]]}, "structure_after_relaxing_A": {"symbols": ["O", "O", "O", "O", "O", "O", "O", "O", "O", "O", "O", "O", "O", "O", "O", "O", "O", "O", "O", "O", "O", "O", "O", "O", "O", "O", "O", "O", "O", "O", "O", "O", "O", "Sb", "Sb", "Sb", "Sb", "Sb", "Sb", "Sb", "Sb", "Sb", "Sb", "Sb", "Ag", "Ag", "Ag", "Ag", "Ag", "Ag", "Ag", "Ag", "Ag", "Ag", "Ag", "O", "O", "O", "O", "O", "O", "O", "O", "O", "O", "O", "O", "O", "O", "O", "O", "O", "O", "O", "O", "O", "O", "O", "O", "O", "O", "O", "O", "O", "O", "O", "O", "O", "O", "O", "O", "O", "O", "O", "Ti", "Ti", "Ti", "Ti", "Ti", "Ti", "Ti", "Ti", "Ti", "Ti", "Ge", "Ge", "Ge", "Ba", "Ba", "Ba", "Pb", "Pb", "Pb", "Ba", "Ba", "Ba", "Ba", "Pb", "Pb", "Pb"], "cell": [[5.521, 0.0, 0.0], [0.0, 5.521, 0.0], [0.000156, 0.096427, 47.307889]], "positions": [[1.344561, 1.51672, 47.147252], [1.162077, 1.632699, 7.508293], [1.148009, 1.678493, 15.356414], [3.922577, 1.197898, 8.111358], [3.909853, 1.227203, 15.926025], [1.405433, 4.241634, 47.147669], [1.598423, 4.393199, 7.508293], [1.598085, 4.43385, 15.295035], [4.358923, 3.958398, 8.111358], [4.372323, 3.976397, 15.87932], [0.385482, -0.053813, 1.989493], [0.427172, 0.043811, 9.762281], [0.371091, 0.004268, 17.551495], [2.445073, 2.745213, 1.974955], [2.333328, 2.804311, 9.762281], [2.374579, 2.955685, 17.554044], [1.61079, 1.173118, 4.192033], [1.598423, 1.215423, 12.01627], [1.620503, 1.247214, 19.571996], [4.382691, 1.642105, 3.606931], [4.358923, 1.650224, 11.413205], [4.363303, 1.698046, 19.263648], [1.144229, 3.931377, 4.200394], [1.162077, 3.975923, 12.01627], [1.150734, 4.010184, 19.829007], [3.895105, 4.407076, 3.618057], [3.922577, 4.410724, 11.413205], [3.895429, 4.492182, 19.348425], [5.09136, 0.031556, 5.86602], [5.093828, 0.061335, 13.667194], [3.188414, 2.785736, 5.86373], [3.187672, 2.821835, 13.667194], [2.977614, 2.826515, 21.462552], [0.000273, -0.006035, 0.049301], [5.521, 0.035049, 7.809825], [5.51429, 0.064944, 15.608182], [2.7605, 2.795549, 7.809825], [2.760556, 2.83657, 15.609142], [5.515966, 0.0243, 3.922615], [5.521, 0.052573, 11.714738], [5.534364, 0.096403, 19.497726], [2.76008, 2.78769, 3.919653], [2.7605, 2.813073, 11.714738], [2.756004, 2.856232, 19.502557], [2.791327, 0.062248, 1.885099], [2.757828, 0.043811, 9.762281], [2.752225, 0.071468, 17.546714], [-0.02115, 2.797687, 1.872119], [0.002672, 2.804311, 9.762281], [0.004768, 2.835672, 17.570211], [2.756608, 0.02652, 5.856912], [2.763172, 0.061335, 13.667194], [5.521156, 2.784112, 5.85805], [5.518328, 2.821835, 13.667194], [5.525925, 2.816937, 21.683816], [1.390581, 1.534916, 23.507589], [1.377516, 1.482293, 31.411915], [1.37631, 1.516518, 39.351054], [4.132184, 1.501406, 23.593018], [4.143548, 1.482215, 31.412025], [4.146859, 1.516886, 39.361421], [4.094432, 1.34146, 0.110303], [1.392732, 4.284925, 23.479485], [1.377572, 4.231586, 31.411914], [1.381292, 4.270012, 39.346783], [4.152292, 4.275471, 23.553888], [4.143603, 4.231509, 31.412023], [4.143528, 4.269615, 39.356814], [4.165771, 4.086369, 0.088937], [0.026921, 0.14118, 25.490975], [0.000155, 0.096392, 33.41131], [0.016465, 0.136517, 41.355751], [2.737966, 2.875237, 25.53137], [2.760354, 2.856908, 33.441725], [2.74247, 2.863091, 41.379789], [1.387788, 1.533238, 27.469021], [1.389589, 1.512493, 35.386023], [1.387061, 1.522255, 43.332057], [4.136264, 1.534779, 27.45251], [4.131581, 1.512495, 35.385878], [4.153077, 1.524315, 43.275657], [1.396628, 4.220131, 27.479928], [1.389587, 4.20132, 35.386021], [1.390596, 4.222915, 43.333807], [4.127123, 4.221844, 27.464213], [4.131579, 4.201322, 35.385876], [4.140568, 4.225906, 43.280142], [5.430292, 0.222013, 21.469909], [5.519217, 0.129447, 29.423768], [5.521013, 0.096423, 37.360588], [5.447677, 0.111279, 45.332682], [2.767585, 2.858387, 29.399097], [2.760814, 2.856906, 37.330173], [2.869642, 2.859016, 45.225239], [5.516984, -0.000374, 23.503211], [5.52106, 0.096401, 31.411969], [5.520869, 0.027567, 39.333966], [2.77909, 2.782987, 23.545489], [2.76056, 2.856901, 31.411969], [2.756649, 2.807641, 39.369188], [2.696203, 2.768566, 0.125043], [5.526204, 0.022207, 27.461674], [5.521084, 0.096407, 35.385949], [5.515931, 0.049355, 43.278975], [2.762981, 2.83678, 27.468274], [2.760584, 2.856907, 35.385949], [2.760395, 2.844168, 43.344415], [2.763297, 0.077823, 25.507667], [2.760604, 0.096407, 33.405718], [2.76004, 0.084232, 41.342725], [0.013822, 2.716423, 25.486823], [0.00026, 2.856923, 33.429834], [-0.000299, 2.757416, 41.380524], [2.75619, 0.0687, 21.617848], [2.762734, 0.091517, 29.435541], [2.760563, 0.096408, 37.36618], [2.755557, 0.099983, 45.288673], [5.521808, 2.777133, 29.397905], [5.520907, 2.856892, 37.342064], [5.461967, 2.814993, 45.246723]]}}, "run_times": ["r²SCAN relaxation of a strained layer in the DFT code, 4 runs (20 atoms): 26 to 102 s each on 16 vCPUs (AMD EPYC, Intel Xeon).", "r²SCAN bands and permittivity of a strained layer in the DFT code, 2 runs (20 atoms): 71 to 118 s each on 16 vCPUs (AMD EPYC, Intel Xeon).", "r²SCAN, HSE06, dielectric-dependent hybrid and spin–orbit levels of a strained layer in the DFT code, 2 runs (20 atoms): 135 to 333 s each on 16 vCPUs (AMD EPYC, Intel Xeon).", "r²SCAN relaxation of the superlattice (120 atoms): 459 s on 16 vCPUs (AMD EPYC)."]}